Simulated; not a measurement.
{"formula": "Nb3N2", "space_group": "R-3c", "property": "plasma frequency and Fermi velocity", "method": {"name": "r²SCAN", "program": "The DFT code and BoltzTraP2 26.3.1", "known_error": "In our tests on 28 metals, its plasma frequencies missed the measured ones by 13% in the median and were mostly too high, most of all in the magnets Fe and FeSn, at 1.7 and 2.6 times the measured."}, "notes": ["BoltzTraP2 interpolated the bands from 515 irreducible k-points. The sums over the Fermi surface are at 300 K, without spin–orbit coupling. The plasma frequency is Drude's, unscreened. All electrons are taken to have one mean free path λ, which isn't calculated. Correlations that make electrons heavier are left out."], "values": {"plasma_frequency_eV": 3.83, "rms_fermi_velocity_1e5_m_per_s": 3.65, "resistivity_times_mean_free_path_1e-16_ohm_m2": 12.9, "lowest_plasma_frequency_eV": 3.7, "highest_plasma_frequency_eV": 4.08, "resistivity_times_mean_free_path_along_best_axis_1e-16_ohm_m2": 11.4, "resistivity_times_mean_free_path_along_worst_axis_1e-16_ohm_m2": 13.9}, "structure": {"cell": {"a": 5.259, "c": 15.57}, "sites": [["Nb", "18e", 0.3263, 0, 0.25], ["N", "12c", 0, 0, 0.1605]], "relaxed_in": "r²SCAN", "starting_structure": "a calculated one from the Alexandria database"}, "ground_state": {"method": "r²SCAN", "program": "dft", "energy_above_hull_meV_per_atom": 34, "magnetic_order": "none"}, "notes_on_the_results": {"notes": ["The plasma frequency is 3.70 eV in the ab plane and 4.08 along c, with a root mean square of 3.83.", "The resistivity times λ is 13.9 × 10⁻¹⁶ Ω m² in the ab plane and 11.4 along c, with a harmonic mean of 12.9."]}, "run_times": {"this_property": ["r²SCAN single point with band energies (10 atoms, 432 k-points, bands at 72 k-points): 13 s on 4 vCPUs (AMD EPYC).", "r²SCAN single point with band energies, 4 runs (10 atoms, 432 k-points): from 7 s (bands at 198 k-points) to 10 s (bands at 320 k-points) on 16 vCPUs (AMD EPYC), summing to 37 s.", "BoltzTraP2, band interpolation and Boltzmann transport, 3 runs (10 atoms, 4 bands): from 3 s (198 irreducible k-points) to 6 s (72 irreducible k-points) on 4 vCPUs (AMD EPYC), summing to 12 s.", "Together these used 12 vCPU-minutes."]}}